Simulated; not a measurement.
{"formula": "PtSi", "space_group": "Pnma", "property": "core-level binding energy in X-ray photoemission", "of": {"line": "Si 2p3/2"}, "method": {"name": "HSE06 without the valence electrons' spin–orbit coupling, with a core electron lifted to the Fermi level on one atom in a supercell of 32 atoms, and the valence electrons relaxed (ΔSCF)", "program": "dft", "known_error": "In our tests without moments, this calculation in HSE06 missed 25 measured lines of B to Ti by 0.45 eV on average, mostly on the low side."}, "notes": ["The energies are the calculation's own, with no measured line to set their scale. In the supercell, the DFT code's search for a lower state of the electrons was off. Satellites, vibrations and surfaces are left out."], "structure": {"cell": {"a": 5.616, "b": 3.61, "c": 5.95}, "sites": [["Pt", "4c", 0.0069, 0.25, 0.1938], ["Si", "4c", 0.3223, 0.25, 0.9176]], "relaxed_in": "r²SCAN", "starting_structure": "a measured one from the Crystallography Open Database"}, "values": {"binding_energy_from_the_fermi_level_eV": 100.47, "counted_from": "the Fermi level"}, "ground_state": {"method": "r²SCAN", "program": "dft", "energy_above_hull_meV_per_atom": 0, "magnetic_order": "none"}, "notes_on_the_results": {"notes": ["The same calculation in plain r²SCAN gives 102.08 eV. Part of that difference is the core's own, and alike in all of the element's crystals."]}, "run_times": {"this_property": ["HSE06 single point (8 atoms, 256 k-points): 42 s on 16 vCPUs (AMD EPYC).", "HSE06 ΔSCF core-level binding energy from a ground state and a spin-polarised core-hole run (32 atoms, 4×4×4 k-mesh): 22 min on 32 vCPUs (AMD EPYC).", "r²SCAN single point (8 atoms, 256 k-points): 8 s on 4 vCPUs (AMD EPYC).", "r²SCAN ΔSCF core-level binding energy from a ground state and a spin-polarised core-hole run (32 atoms, 4×4×4 k-mesh): 1.7 min on 16 vCPUs (AMD EPYC).", "Together these used 12 vCPU-hours."]}}